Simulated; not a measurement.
{"formula": "PdCuSn2", "space_group": "P2_1/m", "property": "Mössbauer parameters", "of": {"nucleus": "119Sn"}, "method": {"name": "r²SCAN", "program": "dft", "known_error": "In our tests its isomer shifts missed 27 measured ones by 0.12 mm/s on average, and its splittings were typically a quarter off, and too large for tin(II)."}, "notes": ["The parameters are for atoms at rest. Velocities are for the γ ray of 23.87 keV. The splitting has the sign of eQVzz, for the excited level's tabulated quadrupole moment Q of −132 mb (Stone, IAEA, INDC(NDS)-0833, 2021). A site's number counts its element's sites in the structure's order.", "The isomer shift is against CaSnO₃ or SnO₂, from the density at the nucleus by a straight line that is fitted to the measured shifts of 27 sites. How well it ranks similar crystals hasn't been tested.", "Spin–orbit coupling is left out, which can move the gradients at and beside Sn. In our tests it moved some heavy elements' by next to nothing, and Bi's in Bi₂Se₃ by over half."], "caution": "The crystal's structure or ground state is in some doubt; see the notes after the results.", "values": {"sites": {"Sn1": {"isomer_shift_mm_per_s": 2.22, "quadrupole_splitting_mm_per_s": -0.21, "Vzz_1e21_V_per_m2": 2.53, "asymmetry": 0.26, "Vzz_axis": "at 72° to its shortest bond (to Pd)"}, "Sn2": {"isomer_shift_mm_per_s": 2.18, "quadrupole_splitting_mm_per_s": 0.31, "Vzz_1e21_V_per_m2": -3.69, "asymmetry": 0.42, "Vzz_axis": "towards a neighbouring Cu"}}, "mean_isomer_shift_mm_per_s": 2.2}, "structure": {"cell": {"a": 5.259, "b": 4.15, "c": 7.307, "beta": 110.63}, "sites": [["Pd", "2e", 0.1502, 0.25, 0.2883], ["Cu", "2e", 0.1804, 0.25, 0.7947], ["Sn", "2e", 0.7136, 0.25, 0.4319], ["Sn", "2e", 0.7216, 0.25, 0.9246]], "relaxed_in": "r²SCAN", "starting_structure": "a calculated one from the Alexandria database"}, "ground_state": {"method": "r²SCAN", "program": "dft", "energy_above_hull_meV_per_atom": 75, "magnetic_order": "none"}, "notes_on_the_results": {"notes": ["At Sn1, a coarser mesh of k-points changes the quadrupole splitting by 0.02 mm/s.", "By Löwdin's projections, Sn1's valence shell holds 1.57 s and 2.60 p electrons, of which the p orbital along the axis of Vzz holds 0.85 electrons, and the two across it 0.88 each on average; Sn2's valence shell holds 1.58 s and 2.67 p electrons, of which the p orbital along the axis of Vzz holds 0.92 electrons, and the two across it 0.88 each on average. These counts move charge from anions to cations, so they compare only between sites with like neighbours, and to about 0.03 electron. In our tests an imbalance of under 0.2 electron followed the gradient poorly. In a few test crystals an s electron was worth about +3.6 mm/s of shift, and a p electron −0.4.", "The remaining notes are on the crystal's structure and ground state.", "Another structure of this formula, one built by analogy with a form of PdAuSn₂, in space group P-3m1, lies 67 meV per atom below the crystal."]}, "run_times": {"this_property": ["r²SCAN single point with electric field gradients, 2 runs (8 atoms): 18 s (1,260 k-points) and 56 s (2,688 k-points) on 16 vCPUs.", "r²SCAN single point (8 atoms, 600 k-points): 14 s on 16 vCPUs (AMD EPYC).", "Together these used 23 vCPU-minutes."]}}